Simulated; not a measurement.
{"formula": "BaCo2In9", "space_group": "P6/mmm", "property": "electric field gradients and quadrupole couplings", "method": {"name": "r²SCAN", "program": "dft", "known_error": "In our tests on 74 crystals, 83 quadrupole couplings of various elements lay typically 10% from the measured ones, and within 25% four times in five, though small ones can be far off."}, "notes": ["The gradients are for atoms at rest. Vzz is the tensor's principal value of largest size. A coupling is the size of eQVzz/h, for the isotope's tabulated quadrupole moment Q (Stone, IAEA, INDC(NDS)-0833, 2021). A site's number counts its element's sites in the structure's order.", "Spin–orbit coupling is left out, which can move the gradients at and beside In. In our tests it moved some heavy elements' by next to nothing, and Bi's in Bi₂Se₃ by over half.", "The remaining notes are on the crystal's structure and ground state.", "r²SCAN puts the magnetic metals Cr, Fe and Co too low in energy beside many of their compounds, so one that has been made can seem unstable, most of all where that element is among its competing phases."], "caution": "Some of these results are doubtful; see the notes after them.", "structure": {"cell": {"a": 8.693, "c": 4.307}, "sites": [["Ba", "1a", 0, 0, 0], ["Co", "2c", "1/3", "2/3", 0], ["In", "3f", 0.5, 0, 0], ["In", "6m", 0.2105, 0.421, 0.5]], "relaxed_in": "r²SCAN", "starting_structure": "a calculated one, made by putting other elements into a structure from the Materials Project or the Crystallography Open Database and relaxing it with the learned potential PET-OMat"}, "values": {"sites": {"Ba": {"Vzz_1e21_V_per_m2": -0.78, "asymmetry": 0.0, "isotope": "137Ba", "quadrupole_coupling_size_MHz": 4.42, "highest_NQR_line_MHz": 2.21}, "Co": {"Vzz_1e21_V_per_m2": -1.63, "asymmetry": 0.0, "isotope": "59Co", "quadrupole_coupling_size_MHz": 16.5, "highest_NQR_line_MHz": 3.54}, "In1": {"Vzz_1e21_V_per_m2": -26.4, "asymmetry": 0.33, "Vzz_axis": "at right angles to c (towards a neighbouring Co)", "isotope": "115In", "quadrupole_coupling_size_MHz": 493, "highest_NQR_line_MHz": 81.5}, "In2": {"Vzz_1e21_V_per_m2": 5.07, "asymmetry": 0.18, "Vzz_axis": "at right angles to c", "isotope": "115In", "quadrupole_coupling_size_MHz": 94.6, "highest_NQR_line_MHz": 15.7}}}, "ground_state": {"method": "r²SCAN", "program": "dft", "energy_above_hull_meV_per_atom": 15, "magnetic_order": "none"}, "notes_on_the_results": {"notes": ["By Löwdin's projections, In1's p orbital along the axis of Vzz holds 0.86 electrons, and the two across it 0.60 each on average; In2's p orbital along the axis of Vzz holds 0.64 electrons, and the two across it 0.72 each on average. These counts move charge from anions to cations, so they compare only between sites with like neighbours, and to about 0.03 electron. In our tests such counts followed large changes of a gradient, but not always those of about 10%.", "At Ba and Co, a coarser mesh of k-points may change the gradient by up to a quarter, or by 0.04 × 10²¹ V/m² where it is small."]}, "run_times": {"this_property": ["r²SCAN single point with electric field gradients (12 atoms, 960 k-points): 21 s on 16 vCPUs (AMD EPYC).", "r²SCAN single point with electric field gradients (12 atoms, 432 k-points): 40 s on 4 vCPUs (AMD EPYC).", "r²SCAN single point (12 atoms, 432 k-points): 47 s on 4 vCPUs (AMD EPYC).", "Together these used 11 vCPU-minutes."]}}